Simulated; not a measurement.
{"formula": "K3Mn2F7", "space_group": "I4/mmm", "property": "refractive index and optical absorption", "method": {"name": "r²SCAN+U by independent particles, moved to HSE06's gap, without excitons, local fields, phonons or spin–orbit coupling", "program": "dft", "known_error": "We have no test on magnets, and in our tests on 54 other crystals with direct gaps over 1.2 eV, it missed the refractive index measured below the gap by 3% on average."}, "notes": ["In a magnet one shift for all transitions is crude, and those within an ion's own shell, which colour many such crystals, are missing.", "The onsets share the error of HSE06's gap. We have no test on such salts of divalent manganese, and in our tests on ten ionic halides without moments, to which it gave 4 to 6 eV, HSE06 was 1.1 to 2.6 eV narrower than the measured band gap.", "The remaining notes are on the crystal's structure and ground state.", "In our tests on five chlorides and bromides, the gap in r²SCAN with a U was up to 1.5 eV too narrow. We have tested no fluoride, whose gap may be several eV too narrow.", "r²SCAN+U can choose the wrong magnetic order, or give one to a crystal that really has none."], "structure": {"cell": {"a": 4.189, "c": 21.516}, "sites": [["K", "2a", 0, 0, 0], ["K", "4e", 0, 0, 0.1849], ["Mn", "4e", 0, 0, 0.4017], ["F", "2b", 0, 0, 0.5], ["F", "4e", 0, 0, 0.3046], ["F", "8g", 0, 0.5, 0.0962]], "relaxed_in": "r²SCAN+U (U = 1.7 eV on Mn)", "starting_structure": "a calculated one from the Materials Project"}, "values": {"refractive_index_at_long_wavelengths": 1.45, "electronic_permittivity": 2.1, "refractive_index_at_589_nm": 1.46, "birefringence_at_long_wavelengths": 0.002, "birefringence_at_589_nm": 0.002, "abbe_number": 77, "onset_of_direct_absorption_at_1_per_μm_eV": 6.53, "onset_above_band_gap_eV": 1.55, "onset_of_direct_absorption_at_10_per_μm_eV": 7.71, "direct_absorption_at_589_nm_per_μm": 0, "efficiency_of_an_ideal_solar_cell_0.5_μm_thick_by_direct_absorption_percent": 0.0}, "ground_state": {"method": "r²SCAN+U", "program": "dft", "energy_above_hull_meV_per_atom": 0, "magnetic_order": "antiferromagnetic"}, "notes_on_the_results": {"notes": ["Every transition is moved up by 1.04 eV, which makes the least direct gap 5.03 eV, as in HSE06. The band gap in HSE06 is 4.98 eV, and without phonons nothing is absorbed between the two.", "The transition across r²SCAN+U's least direct gap is forbidden or nearly so: its Kane energy 2|p|²/m is under 0.01 eV. No transition at that point up to 3.0 eV higher has a mean Kane energy of 1 eV.", "Direct absorption that is under 1 per μm, but can still matter in a thick piece, begins at the least direct gap of 5.03 eV.", "Some polarisation reaches 1 per μm at 6.37 eV, and at 6.65 eV all of them do, a spread of 0.29 eV. By axis, it is first reached at 6.65 eV across c and 6.37 eV along c. In between, the strongest absorption falls back to 1.2 per μm, at 6.64 eV.", "Up to 12 eV, the mean ε₂, smoothed, has peaks of 1.2 at 7.9 eV and 1.5 at 10.4 eV."]}, "run_times": {"this_property": ["HSE06 single point with band energies (24 atoms, 20 k-points, bands at 6 k-points, spin-polarised): 67 s on 16 vCPUs (AMD EPYC).", "r²SCAN+U single point with independent-particle optics, 2 runs (24 atoms, 100 k-points, spin-polarised): 40 s (1 k-point for the optics, 64 empty bands) and 17 min (98 empty bands) on 16 vCPUs (AMD EPYC).", "Together these used 5.0 vCPU-hours."]}}